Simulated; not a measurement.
{"formula": "Mn2VGa", "space_group": "Fm-3m", "property": "relaxed structure and ground state", "method": {"name": "SCAN", "program": "VASP 6.6.1", "in_general": "The crystal is relaxed with density functional theory in VASP, a plane-wave PAW code, using SCAN, a meta-GGA functional, with spin. DFT starts from a learned potential's guess (PET-MAD or PET-OMat) where that lies near the starting structure, and from the starting structure too where the guess goes far. A few collinear magnetic orders are tried wherever a moment survives, and the relaxation keeps the starting symmetry unless such an order lowers it. All this is at 0 K, for perfectly ordered crystals, without zero-point energy, spin–orbit coupling, a Hubbard U or long-range dispersion forces. VASP gives the energies, forces and stresses, and our own optimiser moves the atoms and the cell, with the stress corrected for the finite cutoff."}, "values": {"volume_Å3_per_atom": 13.61, "density_g_per_cm3": 7.03, "formation_energy_eV_per_atom": -0.298, "band_gap_eV": 0.0, "magnetic_order": "ferrimagnetic", "net_spin_moment_μB_per_formula_unit": 4.53, "largest_atomic_spin_moment_μB": 3.31}, "structure": {"cell": {"a": 6.017}, "sites": [["Mn", "8c", 0.25, 0.25, 0.25], ["V", "4a", 0, 0, 0], ["Ga", "4b", 0.5, 0.5, 0.5]], "relaxed_in": "SCAN", "starting_structure": "a calculated one from the Materials Project", "before_relaxation": {"space_group": "Fm-3m", "cell": {"a": 6.058}, "sites": [["Mn", "8c", 0.25, 0.25, 0.25], ["V", "4a", 0, 0, 0], ["Ga", "4b", 0.5, 0.5, 0.5]]}}, "notes_on_the_results": {"notes": ["Relaxed Mn₂VGa: space group Fm-3m, 4 atoms in the primitive cell, 13.61 Å³ per atom, 7.03 g/cm³", "Neighbours: Mn has 4 Ga at 2.61 Å, 4 V at 2.61 Å and 6 Mn at 3.01 Å. V has 8 Mn at 2.61 Å and 6 Ga at 3.01 Å. Ga has 8 Mn at 2.61 Å and 6 V at 3.01 Å.", "Formation energy: −0.298 eV per atom, from antiferromagnetic δ-Mn (space group Im-3m, not its usual form), bcc V (space group Im-3m, ferromagnetic in SCAN, unlike the real metal) and α-Ga (space group Cmce).", "Magnetism: ferrimagnetic, with a net moment of 4.53 μB per formula unit (μ₀M = 0.969 T). Spins are opposed in all of the Mn–V pairs at 2.61 Å and in none of the Mn–Mn pairs at 3.01 Å. The moments within atomic spheres, whose radii are about 0.4 of each atom's shortest bond and so grow with it, are Mn 3.31, V −1.95, Ga −0.05 μB.", "This is the lowest state found from eight collinear starts. On the structure relaxed from parallel spins, rougher runs with fewer k-points give the states these energies in meV per Mn or V atom, by the share of pairs that are opposed: this order (all of Mn–V at 2.61 Å and none of Mn–Mn at 3.01 Å), 0; 3/4 of Mn–V at 2.61 Å and half of Mn–Mn at 3.01 Å (1.3 μB on V), +158; 2/3 of Mn–Mn at 3.01 Å (no moment on V), +228. Some spins of a parallel start turned over by themselves, so there is no relaxed parallel state to compare with. The list leaves out further states, from +351 up.", "Band gap (SCAN): none, so it is a metal. The density of states at the Fermi level, averaged over about 0.1 eV, is 0.49 per eV per atom. Its spin polarisation is 7%, in favour of the minority spin."]}, "run_times": {"this_calculation": ["VASP, SCAN single point, 10 runs (spin-polarised, light settings): from 66 s (4 atoms, 5×5×5 k-mesh) to 1.7 h (8 atoms, 216 k-points) on 4 vCPUs, summing to 4.1 h.", "VASP, SCAN single point (8 atoms, 500 k-points, spin-polarised): 16 min on 16 vCPUs (AMD EPYC).", "The learned potential PET-OMat, finite-difference Hessian to precondition DFT's relaxation, 4 runs: from 8 s (8 atoms) to 13 s (4 atoms) on 4 vCPUs (AMD EPYC), summing to 40 s.", "VASP, SCAN relaxation, 4 runs (spin-polarised): from 15 min (4 atoms, 2,000 k-points, 3 steps) to 46 min (8 atoms, 196 k-points, 5 steps) on 16 vCPUs (AMD EPYC), summing to 2.4 h.", "VASP, SCAN single point with band energies (4 atoms, 2,000 k-points, bands at 83 k-points, spin-polarised): 20 min on 16 vCPUs (AMD EPYC).", "Together these used 65 vCPU-hours."]}}